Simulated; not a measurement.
{"formula": "BaIr2F12", "space_group": "P-1", "property": "relaxed structure and formation energy", "method": {"name": "r²SCAN+rVV10", "program": "our DFT code", "known_error": "On layered crystals in our tests, it missed measured formation enthalpies by 0.08 eV per atom and volumes by 1.9% on average; but in 131 F-rich crystals, r²SCAN+rVV10, mostly without a U, made every volume smaller than the measured one, by 6% on average. Its competing phases and elements may have used any of our builds. Put on one zero, their energies agreed within 0.13 meV per atom in nine of ten, but about one magnetic run in fifty ended in another state."}, "notes": ["DFT took every step of the relaxation. No distortion of lower symmetry was looked for, except any that an order of spins or orbitals brings, so the crystal may be unstable against one.", "The values with spin–orbit coupling rest on a further run, with no atom moved and the spins started along c. All the others leave it out. In our tests on six compounds, our DFT code and VASP differed by 0.01 eV per atom on average in the coupling's effect on the formation energy.", "The hull is built from a list of measured and predicted phases of these elements, in the same method. Most of those were relaxed by a learned potential and then loosely by DFT, which in a few left the potential's cell as it was.", "In our tests the cohesive energies of 22 transition metals missed by 0.4 eV per atom on average, and a compound carries its elements' errors in proportion.", "A label such as F1 counts that element's sites, in the structure's order.", "The formation energy is relative to bcc Ba, fcc Ir and F₂ molecules.", "Our list of phases has no other structure of this formula, so none was compared.", "Its two gaps alone don't show whether spin–orbit coupling has inverted the bands.", "Without a U, the gap in r²SCAN+rVV10 of a compound with moments on an open d shell can be several times too narrow.", "With spin–orbit coupling a gap in r²SCAN+rVV10 is usually too narrow, unless the bands are inverted, so it needn't be nearer the real one than the gap without.", "The magnetic orders were compared without spin–orbit coupling, which is strong on Ir, and can change which is lowest.", "r²SCAN+rVV10 can choose the wrong magnetic order, or give one to a crystal that really has none."], "caution": "Some of these results are doubtful; see the notes after them.", "values": {"formation_energy_eV_per_atom": -2.241, "energy_above_hull_meV_per_atom": 0, "cohesive_energy_eV_per_atom": 4.11, "band_gap_eV": 0.48, "gap_is_direct": false, "least_direct_gap_eV": 0.5, "density_g_per_cm3": 6.11, "volume_Å3_per_atom": 13.59, "magnetic_order": "antiferromagnetic", "kind_of_order_is_decided_in_this_method": false, "net_moment_μB_per_formula_unit": 0.0, "formation_energy_with_spin_orbit_eV_per_atom": -2.258, "band_gap_with_spin_orbit_eV": 0.28, "dimensions_of_bonding": 2, "is_polar": false, "nearest_neighbours_Å": {"Ir–F": 1.82, "Ba–F": 2.73}, "neighbours": {"Ba": "12 F at 2.73 to 2.95 Å [BaF₁₂ cuboctahedron]", "Ir": "6 F at 1.82 to 1.95 Å [IrF₆ octahedron, angles 85 to 95°]", "F1 and F4": "1 Ir at 1.90 to 1.91 Å and 1 Ba at 2.73 to 2.80 Å", "F2 and F5": "1 Ir at 1.82 to 1.87 Å", "F3 and F6": "1 Ir at 1.91 to 1.95 Å and 2 Ba at 2.80 to 2.95 Å"}, "shortest_distances_of_other_pairs_Å": {"Ba–Ir": 3.63}, "lowest_mixture_of_other_formulas": [{"formula": "BaIrF6", "space_group": "R-3", "share_of_atoms": 0.533, "formation_energy_eV_per_atom": -2.756, "structure_is_from": "the Materials Project"}, {"formula": "IrF6", "space_group": "Pnma", "share_of_atoms": 0.467, "formation_energy_eV_per_atom": -1.646, "structure_is_from": "the Materials Project"}], "energy_above_that_mixture_meV_per_atom": -3}, "structure": {"cell": {"a": 4.872, "b": 4.965, "c": 8.716, "alpha": 92.6, "beta": 102.25, "gamma": 97.04}, "sites": [["Ba", "1a", 0, 0, 0], ["Ir", "2i", 0.3129, 0.3954, 0.725], ["F", "2i", 0.0449, 0.8254, 0.3037], ["F", "2i", 0.1544, 0.6806, 0.623], ["F", "2i", 0.2247, 0.5363, 0.9135], ["F", "2i", 0.3315, 0.3725, 0.2247], ["F", "2i", 0.398, 0.239, 0.5513], ["F", "2i", 0.4619, 0.1108, 0.8519]], "relaxed_in": "r²SCAN+rVV10", "before_relaxation": {"source": "a calculated one from the Open Quantum Materials Database", "space_group": "P1", "cell": {"a": 4.889, "b": 5.195, "c": 8.539, "alpha": 76.03, "beta": 78.88, "gamma": 62.52}, "sites": [["Ba", "1a", 0, 0, 0], ["Ir", "1a", 0.3176, 0.3025, 0.2542], ["Ir", "1a", 0.4854, 0.4966, 0.669], ["F", "1a", 0.0548, 0.728, 0.6578], ["F", "1a", 0.1249, 0.1396, 0.4309], ["F", "1a", 0.1867, 0.6448, 0.3439], ["F", "1a", 0.3704, 0.2856, 0.8704], ["F", "1a", 0.4525, 0.9654, 0.147], ["F", "1a", 0.4817, 0.7746, 0.7826], ["F", "1a", 0.4951, 0.4904, 0.0655], ["F", "1a", 0.4985, 0.2028, 0.5752], ["F", "1a", 0.6238, 0.6729, 0.4726], ["F", "1a", 0.7296, 0.1155, 0.3099], ["F", "1a", 0.9137, 0.2669, 0.7079], ["F", "1a", 0.9503, 0.4927, 0.1394]]}}, "notes_on_the_results": {"notes": ["The crystal's relaxation began in space group P1 with 15 atoms in the primitive cell, and ended within 0.03 Å of the higher symmetry of space group P-1.", "Through its 12 F, Ba shares faces with 2 Ir, edges with 4 Ba, and corners with 6 Ir. Through its 6 F, Ir shares a face with 1 Ba, and corners with 3 Ba.", "The strongest bonds, judged by their lengths, form layers, and the shortest contact between those is F–F at 2.77 Å.", "Started from a learned potential's guess instead, DFT relaxes the crystal into another form, which isn't clearly lower.", "The magnetic order is undecided, since the lowest states are too close to rank with confidence.", "The gap depends on the order: in r²SCAN+rVV10 and on the same k-points, another state, with a net moment of 4.0 μB per formula unit, has a gap that is 0.09 eV narrower.", "The band gap is indirect, from the zone-boundary point k = (0, 0.5, 0) to the zone-boundary point k = (0.5, 0, 0). The least direct gap lies at the zone-boundary point k = (0, 0.5, 0). Here k is in the reciprocal axes of the conventional cell.", "By the formula's charges, its Ir has four 5d electrons, and in an octahedron spin–orbit coupling usually leaves such an ion with no moment (J = 0). So the real crystal may well have no moments on Ir, and no order of them. In our tests K₂OsBr₆ and Ba₂YIrO₆ kept their moments even with the coupling, though both are really non-magnetic (Warzanowski et al., doi:10.1103/PhysRevB.108.125120, 2023; and Hammerath et al., arXiv:1707.06027, 2017)."]}, "run_times": {"relaxation_and_ground_state": ["The learned potential PET-MAD, first guess at the structure, which DFT may not use (15 atoms): 25 s on 4 vCPUs (AMD EPYC).", "Our DFT code, r²SCAN+rVV10 single point, 63 runs: from 10 s (15 atoms, 126 k-points, light settings) to 44 s (30 atoms, 72 k-points, spin-polarised, light settings) on 16 vCPUs (AMD EPYC), summing to 30 min.", "Our DFT code, r²SCAN+rVV10 relaxation, 15 runs (spin-polarised): from 20 s (15 atoms, 75 k-points, 2 steps) to 7.5 min (30 atoms, 240 k-points, 26 steps) on 16 vCPUs (AMD EPYC), summing to 35 min.", "Our DFT code, r²SCAN+rVV10 single point with band energies, 3 runs (15 atoms, spin-polarised): from 16 s (75 k-points, bands at 14 k-points) to 70 s (192 k-points, bands at 346 k-points) on 16 vCPUs (AMD EPYC), summing to 1.9 min.", "Our DFT code, r²SCAN+rVV10+SOC single point with band energies, 2 runs (15 atoms, 75 k-points): 58 s (bands at 14 k-points) and 78 s (with a search for the band edges over many further k-points) on 16 vCPUs (AMD EPYC).", "Together these used 18 vCPU-hours."]}}